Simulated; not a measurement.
{"formula": "SrTaTeO6", "space_group": "P-31c", "property": "plasma frequency and Fermi velocity", "method": {"name": "r²SCAN", "program": "The DFT code and BoltzTraP2 26.3.1", "known_error": "In our tests on 28 metals, its plasma frequencies missed the measured ones by 13% in the median and were mostly too high, most of all in the magnets Fe and FeSn, at 1.7 and 2.6 times the measured."}, "notes": ["BoltzTraP2 interpolated the bands from 261 irreducible k-points. The sums over the Fermi surface are at 300 K, without spin–orbit coupling. The plasma frequency is Drude's, unscreened. All electrons are taken to have one mean free path λ, which isn't calculated. Correlations that make electrons heavier are left out."], "caution": "The crystal's structure or ground state is in some doubt; see the notes after the results.", "values": {"plasma_frequency_eV": 1.49, "rms_fermi_velocity_1e5_m_per_s": 1.75, "resistivity_times_mean_free_path_1e-16_ohm_m2": 40.8, "lowest_plasma_frequency_eV": 0.34, "highest_plasma_frequency_eV": 1.81, "resistivity_times_mean_free_path_along_best_axis_1e-16_ohm_m2": 27.9, "resistivity_times_mean_free_path_along_worst_axis_1e-16_ohm_m2": 542}, "structure": {"cell": {"a": 5.409, "c": 10.579}, "sites": [["Sr", "2b", 0, 0, 0], ["Ta", "2c", "1/3", "2/3", 0.25], ["Te", "2d", "2/3", "1/3", 0.25], ["O", "12i", 0.0045, 0.3862, 0.1449]], "relaxed_in": "r²SCAN", "starting_structure": "a calculated one from the Alexandria database"}, "ground_state": {"method": "r²SCAN", "program": "dft", "energy_above_hull_meV_per_atom": 145, "magnetic_order": "none"}, "notes_on_the_results": {"notes": ["The plasma frequency is 1.81 eV in the ab plane and 0.34 along c, with a root mean square of 1.49. On their own k-mesh, these sums have 0.41 states per eV and atom at the Fermi level.", "The resistivity times λ is 27.9 × 10⁻¹⁶ Ω m² in the ab plane and 542 along c, with a harmonic mean of 40.8.", "The remaining notes are on the crystal's structure and ground state.", "By the formula's charges, its Te has a partly filled s shell, so in the real crystal those ions may split into two valences and open a gap. In our tests BaBiO₃, SrBiO₃ and BiO₂ were metals with one Bi site, but had gaps in lower forms with two."]}, "run_times": {"this_property": ["r²SCAN single point with band energies, 5 runs (18 atoms, 256 k-points): from 12 s (bands at 44 k-points) to 22 s (bands at 320 k-points) on 16 vCPUs (AMD EPYC), summing to 88 s.", "BoltzTraP2, band interpolation and Boltzmann transport, 3 runs (18 atoms, 2 bands): from 2 s (44 irreducible k-points) to 2 s (261 irreducible k-points) on 4 vCPUs (AMD EPYC), summing to 6 s.", "Together these used 24 vCPU-minutes."]}}